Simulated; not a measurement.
{"formula": "Fe2PdPt9", "space_group": "P4/mmm", "property": "orbital make-up of the electronic states", "method": {"name": "r²SCAN, with Löwdin's projections of the states", "program": "our DFT code", "known_error": "In our tests on 61 crystals, our DFT code and VASP agreed within 0.05 eV on a centre and 1 point on a share nine times in ten, but another choice of orbitals often changes a share by 10 to 60% of itself, and typically moves a centre by 0.1 eV, or by 0.3 for an early metal's d and 0.7 for a metal's p."}, "notes": ["Our DFT code projects the states on free atoms' orbitals, made orthogonal by Löwdin's method, and our own script averages over energy, so counts and shares are approximate.", "A shell's centre is the mean energy of the middle 80% of its filled states, over all its element's atoms, and its marks are the means around their 10% and 90% points. Its count includes its share of the bonds, so a formally empty shell has one too.", "Energies are from the Fermi level, and states are counted down to −12 eV. A shell may have gaps between its marks, so its centre is a mean and needn't be a level. Weight in a distant band can pull a mark far out, and the centre too.", "Densities of states are of both spins, and are converged to about 5%, except beside narrow peaks and in dips. Those at the Fermi level are averaged over about 0.1 eV, so beside a steep edge they take in its tail.", "The rest of the states lies in shells that aren't named, such as most elements' outer s, or in no orbital, as between the atoms. Most metals' empty p shells aren't projected on, so their neighbours' counts and shares take in part of that weight.", "These states are calculated without spin–orbit coupling, which would split Pt 5d.", "The remaining notes are on the crystal's structure and ground state.", "r²SCAN can give a metal moments that are too large, or that the real one lacks, and can choose the wrong order."], "values": {"filled_shells": {"Fe 3d": {"electrons_per_atom": 6.4, "centre_eV": -4.12, "lower_mark_eV": -6.2, "upper_mark_eV": -1.4}, "Pd 4d": {"electrons_per_atom": 9.2, "centre_eV": -2.76, "lower_mark_eV": -5.5, "upper_mark_eV": -0.7}, "Pt 5d": {"electrons_per_atom": 9.0, "centre_eV": -3.57, "lower_mark_eV": -6.2, "upper_mark_eV": -1.0}}, "states_at_the_fermi_level_per_eV_per_atom": 0.73, "mean_states_per_eV_per_atom_in_ranges_from_the_fermi_level": {"−1.5 to 0 eV": 1.04, "−0.3 to 0 eV": 0.79, "0 to 0.3 eV": 0.75, "0 to 1.5 eV": 0.79}, "shares_at_the_fermi_level_percent": {"Pt 5d": 75, "Fe 3d": 8, "Pd 4d": 7, "the rest": 10}, "states_at_the_fermi_level_per_eV_per_atom_of_its_element": {"Fe 3d": 0.37, "Pd 4d": 0.63, "Pt 5d": 0.73}}, "structure": {"cell": {"a": 3.908, "c": 11.651}, "sites": [["Fe", "2g", 0, 0, 0.3304], ["Pd", "1a", 0, 0, 0], ["Pt", "1c", 0.5, 0.5, 0], ["Pt", "2e", 0, 0.5, 0.5], ["Pt", "2h", 0.5, 0.5, 0.3364], ["Pt", "4i", 0, 0.5, 0.1731]], "relaxed_in": "r²SCAN", "starting_structure": "a calculated one from the Alexandria database"}, "ground_state": {"method": "r²SCAN", "program": "our DFT code", "energy_above_hull_meV_per_atom": 0, "magnetic_order": "ferromagnetic"}, "notes_on_the_results": {"notes": ["Within 1.5 eV of the Fermi level the density of states, per eV and atom and averaged over about 0.1 eV, is highest (1.36) at the lower end of that range. Within 1.5 eV of the Fermi level it is lowest (0.32) at the upper end of that range."]}, "run_times": {"this_property": ["Our DFT code, r²SCAN single point with density of states (12 atoms, 243 k-points, 1,734-point k-mesh for the density of states, spin-polarised): 54 s on 16 vCPUs (AMD EPYC)."]}}